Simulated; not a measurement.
{"material": "amorphous Hf₅₆Si₃₂Ta₁₂ oxide", "family": "amorphous high-κ oxides", "design": {"base": "Hf", "second": "Si", "second_percent": 32, "third": "Ta", "third_percent": 12, "fourth": null, "fourth_percent": 0, "nitrogen": 0}, "nominal_atomic_percent": {"Hf": 18.3, "O": 67.32, "Si": 10.46, "Ta": 3.92}, "method": "One cell of this glass, which learned potentials quenched from the melt and DFT then relaxed. One cell's values scatter about the glass's. Springs kept the hot anions from pairing. So fast a quench leaves more disorder than a real glass has, and the composition may really crystallise or unmix. VASP then calculated the cells in r²SCAN+rVV10 at one k-point, without spin. A cell counts as relaxed if no force is over 0.15 eV/Å. A learned potential proposes how the ions follow a strain or a field, and directions in which it slides are pinned. That can leave one cell's modulus a fifth too high. The moduli are Voigt's averages, an upper bound. Neighbours are counted within 1.32 times the cation's usual distance to its three nearest anions, and their means are over the cations. The mean bond length averages each kind of bond's median. The formation energy is from the elements' crystals and molecules, whose runs had their own cutoff and k-meshes, with no correction. The electrons' responses are plain r²SCAN's. The spectrum is of independent electrons on a finer mesh, with the empty bands raised by HSE06's shift. Tauc's line is fitted where α is 30,000 to 200,000 per cm, and no gap is given where it ends well below the cells' lowest transitions. The index is at 633 nm, from ε∞ in a finite field, with that spectrum's dispersion.", "check_against_measurements": {"summary": "Against measurements on dense films and bulk glasses of oxides and oxynitrides, this method's mean error, and its root-mean-square error in a change, were: density 1% low and 5% (45 cases); Young's modulus 18% low and 21% (29 cases); index 1% high and 3% (34 cases); dielectric constant κ 3% low and 37% (76 cases); Tauc gap 13% low and 23% (31 cases, and 1 with no value). Over amorphous materials of all sorts, they were 1% high and 2% for 50 bond lengths, and 1% high and 13% for 53 coordination numbers. No formation energy or thermal conductivity was compared.", "properties": {"density": {"bar": "met", "least_change_taken_as_resolved": "12%"}, "Young's modulus": {"bar": "missed, with an error in a change of 21% (23% among films), against a bar of 11% and 64% for predicting no change", "least_change_taken_as_resolved": "26%"}, "refractive index": {"bar": "missed, with an error in a change of 4.1% among films, against a bar of 3.5% and 19% for predicting no change", "least_change_taken_as_resolved": "7%"}, "dielectric constant κ": {"bar": "missed, with an error in a change of 37% (45% among films), against a bar of 15% and 90% for predicting no change", "least_change_taken_as_resolved": "57%"}, "Tauc gap": {"bar": "missed, with an error in a change of 23%, against a bar of 9% and 39% for predicting no change", "least_change_taken_as_resolved": "26%"}, "mean bond length": {"bar": "missed, with an error in a change of 2.7% among films, against a bar of 2% and 22% for predicting no change", "least_change_taken_as_resolved": "4%"}, "mean coordination number": {"bar": "missed, with an error in a change of 13% (15% among films), against a bar of 10% and 69% for predicting no change", "least_change_taken_as_resolved": "17%"}}}, "atoms_in_the_cell": {"Hf": 18, "O": 66, "Si": 10, "Ta": 4}, "density_g_per_cm3": 7.166, "youngs_modulus_gpa": 121.806, "mean_coordination": 5.5, "mean_bond_length_angstrom": 1.986, "formation_energy_ev_per_atom": -3.369, "bulk_modulus_gpa": 106.981, "shear_modulus_gpa": 46.482, "failures": [], "structure_from_the_learned_potential": {"cubic_cell_side_angstrom": 10.763, "positions_angstrom": {"Hf": [[10.591, 1.488, 10.036], [9.044, 3.743, 1.79], [6.206, 7.787, 7.744], [9.415, 8.588, 6.448], [4.773, 2.92, 7.695], [5.888, 4.472, 0.488], [8.901, 7.018, 1.413], [6.381, 9.24, 2.219], [4.877, 10.454, 8.9], [6.073, 10.233, 5.211], [7.014, 7.076, 4.588], [0.875, 0.414, 4.319], [8.48, 5.528, 9.422], [1.112, 5.981, 0.503], [3.795, 5.703, 9.251], [2.768, 2.562, 10.307], [1.475, 9.548, 9.908], [10.375, 3.48, 7.012]], "O": [[5.155, 0.59, 10.575], [0.747, 6.739, 4.068], [3.209, 9.519, 8.995], [10.181, 10.213, 10.36], [10.054, 5.144, 0.264], [10.297, 5.274, 8.268], [5.401, 9.808, 7.03], [0.756, 10.664, 8.164], [7.78, 9.858, 3.779], [5.663, 5.969, 9.884], [7.279, 7.332, 2.656], [9.348, 2.308, 0.518], [3.514, 1.454, 8.452], [4.359, 4.813, 7.358], [7.591, 1.073, 5.192], [7.715, 5.238, 0.848], [1.017, 2.626, 8.521], [4.883, 8.486, 1.215], [6.415, 9.083, 9.355], [9.335, 5.621, 3.014], [6.42, 2.631, 1.015], [9.084, 7.019, 5.078], [7.631, 6.421, 7.88], [3.128, 6.75, 0.26], [2.712, 7.777, 5.349], [9.814, 10.248, 5.439], [5.437, 6.899, 5.918], [4.836, 5.067, 2.077], [10.679, 3.531, 2.853], [2.098, 5.865, 7.525], [0.218, 7.614, 7.079], [8.839, 9.209, 8.196], [9.279, 2.175, 8.458], [3.871, 2.265, 1.158], [7.855, 0.666, 9.857], [2.157, 10.759, 5.846], [8.477, 3.447, 6.425], [5.585, 8.697, 4.049], [2.288, 4.387, 2.393], [4.205, 3.064, 3.632], [1.122, 2.753, 0.743], [4.218, 7.284, 7.976], [2.234, 4.599, 10.079], [7.925, 3.013, 3.285], [7.358, 8.547, 6.09], [1.75, 0.735, 10.363], [4.566, 0.649, 4.745], [5.77, 0.397, 2.294], [2.891, 7.446, 2.744], [3.259, 2.482, 6.21], [8.681, 7.392, 10.162], [6.37, 1.744, 8.146], [0.942, 7.19, 9.551], [1.232, 9.338, 3.702], [1.831, 1.754, 3.222], [0.495, 1.939, 6.026], [0.082, 7.376, 1.448], [5.613, 2.803, 5.741], [6.913, 5.076, 4.732], [8.084, 9.102, 1.071], [9.845, 0.925, 3.453], [10.539, 4.78, 5.474], [3.597, 5.345, 4.575], [7.465, 3.678, 9.466], [4.545, 3.64, 9.658], [2.299, 9.136, 0.863]], "Si": [[7.717, 2.103, 9.027], [1.323, 3.005, 2.345], [0.696, 6.476, 8.083], [5.307, 1.454, 1.167], [4.247, 2.183, 4.954], [3.755, 4.551, 3.15], [10.165, 5.925, 4.398], [1.869, 7.891, 3.934], [3.366, 8.019, 1.283], [8.753, 0.233, 4.369]], "Ta": [[8.351, 9.578, 9.968], [1.801, 1.114, 7.256], [7.34, 3.302, 4.996], [3.642, 6.376, 6.2]]}}, "structure_relaxed_by_dft": {"cubic_cell_side_angstrom": 10.691, "positions_angstrom": {"Hf": [[10.415, 1.429, 9.971], [8.965, 3.704, 1.861], [6.224, 7.307, 8.034], [9.348, 8.602, 6.49], [4.707, 2.849, 7.64], [5.896, 4.448, 0.402], [8.862, 6.993, 1.456], [6.371, 9.123, 2.363], [4.432, 9.941, 9.002], [5.969, 10.139, 5.41], [7.031, 7.067, 4.736], [0.771, 0.523, 4.364], [8.63, 5.388, 9.418], [1.175, 5.887, 0.648], [3.643, 5.634, 9.122], [2.633, 2.531, 10.146], [1.176, 9.442, 9.692], [10.497, 3.46, 6.932]], "O": [[5.272, 0.455, 10.284], [0.866, 6.75, 3.915], [2.526, 9.767, 8.232], [10.035, 10.095, 10.47], [10.044, 5.094, 0.356], [10.375, 5.263, 8.242], [5.177, 10.085, 7.189], [0.264, 0.054, 8.193], [7.707, 9.725, 3.92], [5.653, 5.968, 9.617], [7.339, 7.271, 2.8], [9.186, 2.295, 0.557], [3.523, 1.367, 8.519], [4.284, 4.781, 7.274], [7.421, 1.067, 5.237], [7.675, 5.213, 0.954], [1.152, 2.529, 8.47], [5.119, 8.16, 1.192], [6.353, 8.912, 9.29], [9.392, 5.612, 3.027], [6.232, 2.585, 0.92], [9.135, 7.059, 5.094], [7.763, 6.104, 7.782], [3.184, 6.547, 0.309], [2.797, 7.832, 5.177], [9.69, 10.286, 5.526], [5.451, 6.81, 6.1], [4.798, 4.977, 2.006], [10.599, 3.459, 2.922], [2.136, 5.89, 7.427], [0.294, 7.682, 7.063], [8.912, 8.983, 8.342], [9.298, 2.551, 8.488], [3.731, 1.979, 1.006], [7.946, 0.737, 9.576], [2.058, 10.574, 5.797], [8.676, 3.329, 6.159], [5.552, 8.572, 4.194], [2.229, 4.395, 2.297], [4.025, 3.013, 3.591], [1.033, 2.703, 0.725], [4.109, 7.401, 8.074], [2.083, 4.592, 9.947], [7.701, 2.999, 3.243], [7.28, 8.493, 6.332], [1.624, 0.63, 10.291], [4.569, 0.6, 4.624], [5.688, 0.278, 2.125], [2.81, 7.808, 2.482], [3.203, 2.29, 6.217], [8.51, 7.253, 10.145], [6.523, 2.099, 7.879], [1.044, 7.172, 9.509], [1.073, 9.383, 3.654], [1.817, 1.723, 3.188], [0.544, 1.859, 6.031], [0.135, 7.442, 1.304], [5.475, 2.842, 5.646], [6.931, 5.081, 4.824], [8.01, 9.032, 1.117], [9.65, 0.968, 3.47], [0.002, 4.874, 5.484], [3.6, 5.394, 4.471], [7.384, 3.739, 9.577], [4.426, 3.662, 9.592], [3.02, 9.078, 10.667]], "Si": [[7.726, 2.258, 8.929], [1.281, 2.955, 2.314], [0.747, 6.504, 8.035], [5.221, 1.314, 0.978], [4.162, 2.106, 4.9], [3.716, 4.513, 3.089], [10.223, 5.968, 4.396], [1.872, 8.016, 3.805], [3.558, 7.958, 1.044], [8.615, 0.259, 4.434]], "Ta": [[8.169, 9.526, 9.939], [1.84, 0.82, 7.362], [7.271, 3.262, 5.0], [3.621, 6.408, 6.107]]}}, "run_times": ["melt and quench on the learned potential PET-MAD-S 1.6 (with VASP's single points, to correct its pressure), 6 runs (98 to 104 atoms): 3,884 to 8,571 s each on 4 vCPUs (AMD EPYC, Intel Xeon).", "r²SCAN+rVV10 relaxation in VASP, 6 runs (98 to 104 atoms): 307 to 2,239 s each on 16 vCPUs (AMD EPYC, Intel Xeon).", "r²SCAN response to a field in VASP, 4 runs (98 to 101 atoms): 1,579 to 2,528 s each on 16 vCPUs (AMD EPYC).", "r²SCAN+rVV10 force constants in VASP, 4 runs (98 to 101 atoms): 496 to 871 s each on 16 vCPUs (AMD EPYC).", "r²SCAN+rVV10 elastic constants in VASP, 6 runs (98 to 104 atoms): 461 to 1,618 s each on 16 vCPUs (AMD EPYC, Intel Xeon).", "HSE06 levels in VASP, 4 runs (98 to 101 atoms): 136 to 263 s each on 16 vCPUs (AMD EPYC).", "r²SCAN optical spectrum in VASP, 4 runs (98 to 101 atoms): 369 to 816 s each on 16 vCPUs (AMD EPYC, Intel Xeon).", "r²SCAN response to a field in VASP (again, by damped steps, as the Born charges had missed their sum rule) (98 atoms): 3,260 s on 16 vCPUs (AMD EPYC)."]}